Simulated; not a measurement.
{"material": "amorphous SiO₂/largely crystalline HfO₂ with an oxide layer of 50% Po and 50% Y, at 3.6×10¹⁴ cations/cm²", "family": "thinner and thicker dipole layers between amorphous silica and largely crystalline hafnia", "design": {"dopant": "Y", "codopant": "Po", "share": 50, "cations": 4}, "added_cations_1e14_per_cm2": {"Po": 1.81, "Y": 1.81}, "method": "Learned potentials made this structure. NEP89 quenched the two films, and PET-MAD relaxed them, and then, with every mass set to 25 u, melted the middle of the stack at 5000 K, held it at 3200 K for 4.5 ps, cooled it to 1400 K in 9 ps and then to 100 K, and relaxed it. r²SCAN at 500 eV (PAW, Γ point, dipole correction) then relaxed it for up to 12 steps, towards 0.12 eV/Å. Atoms tagged 0 stayed where the potentials put them, and those tagged 2 moved as one body. The undoped stacks' and crystalline oxides' values were calculated beforehand in the DFT code, with the same PAW files. A threshold shift is the vacuum step of a blank, which is the same stack with a layer of HfO₂, less this stack's. The blank's layer has as many cations as this one. What HSE06 adds to the blank is taken from a blank with eight. No cell was tested for whether bonds still join the silica to the hafnia.", "check_against_measurements": "At this dose the method failed its check. With La, Al and Y, mean shifts from the blank were 0.165 V off, where predicting no shift gives 0.166, though the three came out in the measured order. From the stack with no layer, which wasn't the check's zero, they were 0.05 V off. The measured values were interpolated or scaled from other doses, and the other elements and quantities are unchecked at this one. No measured shift was compared for Po. Measured with Y alone, in other stacks: −0.14 V for 0.1 nm of its oxide, and −0.22 V for 0.7 nm (Zheng et al., IEEE Transactions on Electron Devices, 2022).", "limits": "There is no silicon channel, gate metal or fixed charge, and the layer was put at the interface by hand. The potentials have no explicit long-range electrostatics. PET-MAD's energies favour large dipoles more than r²SCAN's do, so it probably exaggerates differences between layers. The slab's free faces can set its gap. The melt's height is fixed by an assumed volume for each oxide, which the added thickness mostly repeats.", "note": "This is one small glass. Its step scatters from glass to glass by 0.6 to 1.2 V, depending on the layer, so only the mean of many is a prediction. A state's shares are as the DFT code divides it among the atoms, and another division would give other shares.", "zero_of_the_shifts": "The blank only adds HfO₂ to HfO₂, which should shift nothing, yet its vacuum step lies 0.21 ± 0.05 V from that of the stack with no layer, for an unknown cause. So the zero of these shifts is unsure by about that much, and those from the blank were mostly more negative than the measured ones.", "threshold_shift_of_all_cells_V": {"mean": -0.517, "standard_error": 0.073, "cells": 127, "mean_from_the_stack_with_no_layer": -0.297}, "r2SCAN": {"vacuum_step_hafnia_less_silica_eV": -0.636, "slab_gap_eV": 2.425, "highest_filled_state_shares": {"Si": 0.0, "O": 0.95, "Hf": 0.05, "Po": 0.0, "Y": 0.0}, "lowest_empty_state_shares": {"Si": 0.03, "O": 0.46, "Hf": 0.0, "Po": 0.5, "Y": 0.01}, "threshold_shift_V": -0.431, "largest_force_left_eV_per_angstrom": 0.107, "dopants": {"Po": {"effective_coordination_number": 3.45, "oxygen_bond_angstrom": 2.065, "share_of_its_oxygens_on_Si": 0.83, "share_of_its_oxygens_on_Hf": 0.0}, "Y": {"effective_coordination_number": 5.17, "oxygen_bond_angstrom": 2.298, "share_of_its_oxygens_on_Si": 0.36, "share_of_its_oxygens_on_Hf": 0.73}}, "Si_O_Si_bridges": 41, "oxygens_on_one_Si": 14, "O_O_bonds": 0}, "structure_from_the_learned_potentials": {"cell_angstrom": [10.5, 10.5, 28.0], "elements": "Si Si Si O O Si O Si O O O O O Si O Si O Si O O O Si O O Si O O O O O Si Si Si O Si Si O Si O O O O Si O Si O O O O O Si Si O O O Si Si O O O Si O O Si O O O O O O O O Hf O O O Hf O O O O O O O O O O O Hf Hf O O O O Hf O Hf Hf Hf Hf Hf O O O O Hf O Hf O Hf Hf O O O O Hf O O Hf O Hf Hf Hf O O Hf Hf O Hf Hf O O O O Hf O O O O O O O O O O O Po Y Po O O O Y O O", "tags": "10000010011110101010001000001111110011000001101000111111111011110110100012221221221222211111122111212121121212221121112221122111221221211122122111111111111", "positions_angstrom": [[5.834, 5.102, 14.067], [4.351, 6.326, 8.85], [2.448, 8.462, 8.002], [2.838, 4.144, 6.162], [7.627, 9.33, 5.304], [5.653, 1.527, 7.751], [5.002, 0.842, 9.106], [7.677, 0.293, 5.998], [6.146, 0.677, 6.432], [1.529, 3.223, 13.55], [2.651, 6.016, 16.589], [3.875, 6.501, 10.396], [0.122, 9.882, 11.117], [7.079, 5.138, 6.104], [3.805, 1.158, 15.12], [1.261, 4.443, 6.411], [2.481, 5.467, 12.403], [0.442, 7.311, 6.352], [2.836, 10.197, 10.736], [1.574, 8.473, 6.618], [0.241, 3.421, 5.61], [9.214, 2.897, 5.927], [7.158, 9.047, 13.53], [8.537, 1.519, 5.268], [8.112, 7.9, 5.934], [5.745, 7.101, 8.692], [7.882, 7.853, 7.555], [10.353, 6.924, 7.803], [9.694, 4.943, 9.767], [0.516, 0.83, 14.231], [9.643, 0.687, 11.204], [6.722, 8.04, 14.746], [7.481, 0.133, 13.591], [1.423, 5.998, 9.996], [7.291, 6.694, 8.544], [4.309, 4.074, 6.84], [2.438, 8.353, 15.205], [4.374, 0.908, 13.61], [3.362, 9.729, 8.35], [4.557, 2.524, 7.152], [8.149, 4.062, 5.542], [8.451, 0.153, 7.416], [8.473, 1.536, 8.284], [8.401, 0.492, 12.241], [3.446, 0.433, 9.412], [7.405, 5.312, 7.696], [1.387, 8.571, 9.241], [3.285, 7.091, 7.916], [7.002, 2.208, 8.354], [9.685, 7.836, 5.5], [1.541, 9.19, 10.732], [8.701, 4.411, 13.813], [7.894, 6.626, 10.059], [6.547, 6.527, 14.147], [8.814, 5.206, 12.347], [8.445, 5.24, 10.748], [0.284, 2.204, 13.411], [7.336, 4.099, 10.468], [4.485, 3.444, 10.397], [4.376, 4.826, 8.275], [2.436, 6.492, 11.168], [7.115, 4.041, 14.128], [4.616, 9.915, 17.291], [0.324, 5.666, 8.861], [0.984, 4.418, 8.031], [2.55, 1.811, 9.463], [1.904, 7.94, 11.706], [9.368, 2.627, 7.524], [4.0, 2.217, 12.606], [7.318, 6.586, 5.37], [1.026, 5.926, 5.774], [5.529, 4.662, 5.914], [1.103, 10.03, 18.508], [3.812, 6.446, 20.91], [6.3, 1.2, 22.669], [3.813, 9.946, 20.912], [6.538, 2.725, 18.552], [6.342, 6.447, 20.712], [1.095, 6.442, 20.733], [5.48, 4.669, 19.009], [6.299, 4.698, 22.666], [3.5, 1.192, 22.73], [5.108, 1.22, 19.099], [8.74, 8.194, 22.732], [1.054, 4.693, 22.689], [6.3, 8.203, 22.662], [9.069, 2.939, 20.918], [2.451, 1.25, 18.87], [6.134, 9.912, 18.616], [3.792, 8.006, 16.627], [5.285, 8.426, 15.327], [2.6, 4.774, 18.865], [5.101, 6.433, 17.15], [6.342, 9.953, 20.708], [2.351, 6.443, 22.313], [0.077, 3.027, 16.895], [1.413, 6.486, 18.538], [2.141, 10.239, 14.786], [10.187, 1.191, 21.213], [9.442, 4.719, 17.081], [7.592, 9.944, 22.297], [5.178, 2.867, 17.127], [1.096, 9.944, 20.732], [8.122, 6.058, 17.871], [5.107, 8.154, 19.151], [2.351, 2.942, 22.312], [8.001, 3.343, 17.386], [10.184, 4.691, 21.215], [7.542, 8.447, 18.527], [7.592, 6.444, 22.3], [2.351, 9.944, 22.313], [9.069, 9.942, 20.916], [0.06, 6.53, 17.049], [10.421, 1.236, 18.999], [6.344, 2.942, 20.71], [1.293, 2.963, 18.55], [3.42, 10.193, 13.223], [10.463, 8.158, 19.117], [7.592, 2.94, 22.299], [3.5, 8.193, 22.729], [4.931, 4.696, 21.193], [4.031, 4.633, 17.383], [6.398, 6.618, 18.644], [1.096, 2.938, 20.73], [3.815, 2.945, 20.914], [9.14, 7.995, 17.367], [3.747, 1.298, 17.306], [7.948, 8.044, 15.795], [4.93, 8.197, 21.191], [4.932, 1.196, 21.193], [2.391, 8.247, 18.222], [1.055, 8.195, 22.69], [8.738, 4.69, 22.73], [10.082, 9.775, 17.114], [10.185, 8.194, 21.215], [10.471, 4.674, 18.989], [7.437, 0.889, 18.116], [0.167, 1.855, 11.78], [1.056, 1.195, 22.69], [8.742, 1.19, 22.731], [9.373, 2.932, 13.711], [9.07, 6.443, 20.92], [3.498, 4.695, 22.728], [8.08, 0.658, 14.956], [5.98, 0.87, 13.344], [5.357, 4.831, 12.511], [6.025, 3.104, 11.686], [9.124, 1.282, 16.736], [2.627, 3.048, 11.18], [9.06, 1.168, 9.766], [2.681, 3.097, 16.951], [2.06, 0.143, 16.736], [2.359, 5.013, 14.548], [4.526, 4.788, 14.988], [9.41, 5.131, 15.049]]}, "structure_after_r2SCAN": {"cell_angstrom": [10.5, 10.5, 28.0], "elements": "Si Si Si O O Si O Si O O O O O Si O Si O Si O O O Si O O Si O O O O O Si Si Si O Si Si O Si O O O O Si O Si O O O O O Si Si O O O Si Si O O O Si O O Si O O O O O O O O Hf O O O Hf O O O O O O O O O O O Hf Hf O O O O Hf O Hf Hf Hf Hf Hf O O O O Hf O Hf O Hf Hf O O O O Hf O O Hf O Hf Hf Hf O O Hf Hf O Hf Hf O O O O Hf O O O O O O O O O O O Po Y Po O O O Y O O", "tags": "10000010011110101010001000001111110011000001101000111111111011110110100012221221221222211111122111212121121212221121112221122111221221211122122111111111111", "positions_angstrom": [[5.955, 5.104, 13.946], [4.351, 6.326, 8.85], [2.448, 8.462, 8.002], [2.838, 4.144, 6.162], [7.627, 9.33, 5.304], [5.653, 1.527, 7.751], [5.013, 0.836, 9.109], [7.677, 0.293, 5.998], [6.146, 0.677, 6.432], [1.676, 3.1, 13.397], [2.918, 6.197, 16.479], [3.872, 6.485, 10.395], [0.137, 9.842, 11.088], [7.079, 5.138, 6.104], [3.924, 1.272, 14.883], [1.261, 4.443, 6.411], [2.53, 5.39, 12.412], [0.442, 7.311, 6.352], [2.831, 10.168, 10.72], [1.574, 8.473, 6.618], [0.241, 3.421, 5.61], [9.214, 2.897, 5.927], [7.316, 9.06, 13.279], [8.537, 1.519, 5.268], [8.112, 7.9, 5.934], [5.745, 7.101, 8.692], [7.882, 7.853, 7.555], [10.353, 6.924, 7.803], [9.679, 4.937, 9.69], [0.518, 0.81, 14.138], [9.713, 0.679, 11.136], [6.906, 8.05, 14.5], [7.558, 0.148, 13.466], [1.424, 5.949, 10.03], [7.291, 6.694, 8.544], [4.309, 4.074, 6.84], [2.629, 8.499, 15.188], [4.461, 0.863, 13.414], [3.362, 9.729, 8.35], [4.557, 2.524, 7.152], [8.149, 4.062, 5.542], [8.451, 0.153, 7.416], [8.473, 1.536, 8.284], [8.467, 0.589, 12.151], [3.447, 0.428, 9.417], [7.405, 5.312, 7.696], [1.398, 8.527, 9.242], [3.285, 7.091, 7.916], [7.002, 2.208, 8.354], [9.685, 7.836, 5.5], [1.561, 9.146, 10.73], [8.83, 4.437, 13.716], [7.921, 6.665, 10.04], [6.578, 6.575, 13.868], [8.867, 5.183, 12.241], [8.451, 5.253, 10.675], [0.364, 2.168, 13.293], [7.323, 4.15, 10.356], [4.511, 3.514, 10.302], [4.376, 4.826, 8.275], [2.451, 6.449, 11.206], [7.27, 4.116, 14.128], [4.846, 10.115, 17.027], [0.34, 5.672, 8.86], [0.984, 4.418, 8.031], [2.572, 1.801, 9.47], [1.91, 7.902, 11.712], [9.368, 2.627, 7.524], [4.044, 2.063, 12.309], [7.318, 6.586, 5.37], [1.026, 5.926, 5.774], [5.529, 4.662, 5.914], [1.322, 10.166, 18.258], [4.081, 6.611, 20.623], [6.568, 1.365, 22.382], [4.081, 10.11, 20.625], [6.81, 2.868, 18.296], [6.61, 6.611, 20.426], [1.363, 6.607, 20.447], [5.783, 4.827, 18.746], [6.567, 4.862, 22.38], [3.769, 1.357, 22.443], [5.383, 1.381, 18.817], [9.008, 8.359, 22.446], [1.323, 4.858, 22.403], [6.568, 8.367, 22.376], [9.338, 3.104, 20.631], [2.754, 1.499, 18.614], [6.399, 10.086, 18.33], [4.085, 8.146, 16.497], [5.544, 8.564, 15.155], [2.874, 4.874, 18.642], [5.418, 6.545, 16.872], [6.61, 10.118, 20.422], [2.62, 6.608, 22.026], [0.373, 3.204, 16.581], [1.68, 6.635, 18.27], [2.238, 10.294, 14.671], [10.455, 1.356, 20.926], [9.694, 4.856, 16.867], [7.861, 10.109, 22.01], [5.433, 3.018, 16.884], [1.365, 10.109, 20.445], [8.426, 6.211, 17.672], [5.358, 8.313, 18.824], [2.62, 3.106, 22.026], [8.275, 3.474, 17.126], [10.452, 4.856, 20.928], [7.787, 8.62, 18.15], [7.861, 6.609, 22.013], [2.62, 10.108, 22.027], [9.337, 10.107, 20.629], [0.337, 6.655, 16.751], [10.684, 1.4, 18.694], [6.612, 3.107, 20.423], [1.57, 3.131, 18.279], [3.529, 10.113, 13.132], [10.695, 8.308, 18.813], [7.86, 3.105, 22.012], [3.768, 8.358, 22.442], [5.199, 4.86, 20.907], [4.338, 4.795, 17.185], [6.692, 6.786, 18.377], [1.365, 3.102, 20.444], [4.083, 3.109, 20.627], [9.404, 8.118, 17.037], [4.002, 1.472, 17.037], [8.202, 7.979, 15.461], [5.198, 8.362, 20.904], [5.2, 1.36, 20.906], [2.648, 8.43, 18.052], [1.324, 8.36, 22.403], [9.007, 4.855, 22.444], [10.332, 9.899, 16.805], [10.454, 8.358, 20.928], [10.743, 4.833, 18.713], [7.722, 1.048, 17.873], [0.262, 1.836, 11.669], [1.324, 1.36, 22.403], [9.01, 1.355, 22.445], [9.487, 2.944, 13.63], [9.338, 6.608, 20.634], [3.767, 4.86, 22.441], [8.115, 0.652, 14.849], [6.064, 0.87, 13.161], [5.448, 4.675, 12.442], [6.063, 3.054, 11.475], [9.383, 1.417, 16.461], [2.681, 3.102, 11.123], [9.112, 1.168, 9.72], [2.925, 3.345, 16.561], [2.245, 0.378, 16.552], [2.427, 4.803, 14.668], [4.656, 4.841, 14.881], [9.665, 5.207, 14.828]]}, "run_times": ["melt and quench of 2 cells with the learned potential PET-MAD, 64 runs (155 atoms): 2,011 to 4,575 s each on 4 vCPUs (AMD EPYC, Intel Xeon).", "r²SCAN relaxation, 128 runs (155 atoms): 317 to 1,698 s each on 16 vCPUs (AMD EPYC, Intel Xeon).", "HSE06 single point, 4 runs (155 atoms): 602 to 861 s each on 16 vCPUs (AMD EPYC)."]}